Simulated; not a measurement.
{"formula": "YZr3Fe8", "space_group": "R3m", "property": "orbital make-up of the electronic states", "method": {"name": "r²SCAN, with Löwdin's projections of the states", "program": "our DFT code", "known_error": "In our tests on 61 crystals, our DFT code and VASP agreed within 0.05 eV on a centre and 1 point on a share nine times in ten, but another choice of orbitals often changes a share by 10 to 60% of itself, and typically moves a centre by 0.1 eV, or by 0.3 for an early metal's d and 0.7 for a metal's p."}, "notes": ["Our DFT code projects the states on free atoms' orbitals, made orthogonal by Löwdin's method, and our own script averages over energy, so counts and shares are approximate.", "A shell's centre is the mean energy of the middle 80% of its filled states, over all its element's atoms, and its marks are the means around their 10% and 90% points. Its count includes its share of the bonds, so a formally empty shell has one too.", "Energies are from the Fermi level, and states are counted down to −12 eV, or −17 for Y 4d and Zr 4d. A shell may have gaps between its marks, so its centre is a mean and needn't be a level. Weight in a distant band can pull a mark far out, and the centre too.", "Densities of states are of both spins, and are converged to about 5%, except beside narrow peaks and in dips. Those at the Fermi level are averaged over about 0.1 eV, so beside a steep edge they take in its tail.", "The rest of the states lies in shells that aren't named, such as most elements' outer s, or in no orbital, as between the atoms. Most metals' empty p shells aren't projected on, so their neighbours' counts and shares take in part of that weight.", "The d shell of Y is wide enough to take in part of the neighbours' states, so its weight in the filled states and at the Fermi level can be too high.", "The remaining notes are on the crystal's structure and ground state.", "r²SCAN puts the magnetic metals Cr, Fe and Co too low in energy beside many of their compounds, so one that has been made can seem unstable, most of all where that element is among its competing phases.", "r²SCAN can give a metal moments that are too large, or that the real one lacks, and can choose the wrong order."], "structure": {"cell": {"a": 5.065, "c": 24.818}, "sites": [["Y", "3a", 0, 0, 0], ["Zr", "3a", 0, 0, 0.1257], ["Zr", "3a", 0, 0, 0.4998], ["Zr", "3a", 0, 0, 0.624], ["Fe", "3a", 0, 0, 0.3124], ["Fe", "3a", 0, 0, 0.8125], ["Fe", "9b", 0.1662, 0.8338, 0.3971], ["Fe", "9b", 0.1673, 0.8327, 0.8945]], "relaxed_in": "r²SCAN", "starting_structure": "a calculated one from the Alexandria database"}, "values": {"filled_shells": {"Y 4d": {"electrons_per_atom": 2.5, "centre_eV": -2.24, "lower_mark_eV": -4.4, "upper_mark_eV": -0.7}, "Zr 4d": {"electrons_per_atom": 3.1, "centre_eV": -2.25, "lower_mark_eV": -4.3, "upper_mark_eV": -0.8}, "Fe 3d": {"electrons_per_atom": 6.7, "centre_eV": -2.48, "lower_mark_eV": -4.1, "upper_mark_eV": -0.9}}, "states_at_the_fermi_level_per_eV_per_atom": 0.52, "mean_states_per_eV_per_atom_in_ranges_from_the_fermi_level": {"−1.5 to 0 eV": 1.17, "−0.3 to 0 eV": 0.38, "0 to 0.3 eV": 0.57, "0 to 1.5 eV": 0.99}, "shares_at_the_fermi_level_percent": {"Fe 3d": 50, "Zr 4d": 23, "Y 4d": 5, "the rest": 22}, "states_at_the_fermi_level_per_eV_per_atom_of_its_element": {"Y 4d": 0.29, "Zr 4d": 0.48, "Fe 3d": 0.39}}, "ground_state": {"method": "r²SCAN", "program": "our DFT code", "energy_above_hull_meV_per_atom": 18, "magnetic_order": "ferrimagnetic"}, "notes_on_the_results": {"notes": ["Within 1.5 eV of the Fermi level the density of states, per eV and atom and averaged over about 0.1 eV, is highest (2.08) at −1.00 eV. It stays above half of that from −1.98 to −0.58 eV, which reaches beyond those 1.5 eV. Within 1.5 eV of the Fermi level it is lowest (0.21) at −0.35 eV."]}, "run_times": {"this_property": ["Our DFT code, r²SCAN single point with density of states (12 atoms, 8×8×8 k-mesh, 15×15×15 k-mesh for the density of states, spin-polarised): 2.4 min on 16 vCPUs (AMD EPYC)."]}}